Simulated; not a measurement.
{"formula": "Cs2KMn(CN)6", "space_group": "P2_1/c", "property": "Bader charges", "method": {"name": "r²SCAN, with Bader's analysis of the density", "program": "our DFT code", "known_error": "In our tests on over 100 crystals, our DFT code's and VASP's mean charges of an element differed by 0.01 e in the median, and by about 0.3 e at most, in perchlorates, where our DFT code's match a calculation with all the electrons."}, "notes": ["A Bader charge is not an oxidation state: in a salt it's usually smaller, and in an alloy it also counts how the atoms share the space.", "Our own script averages the atoms' charges, and gives any maximum of the density on a bond between two like atoms of a non-metal or metalloid to those atoms.", "The remaining notes are on the crystal's structure and ground state.", "r²SCAN can choose the wrong magnetic order, or give one to a crystal that really has none."], "caution": "The crystal's structure or ground state is in some doubt; see the notes after the results.", "structure": {"cell": {"a": 7.67, "b": 8.234, "c": 13.417, "beta": 123.38}, "sites": [["Cs", "4e", 0.2164, 0.0755, 0.7438], ["K", "2a", 0, 0, 0], ["Mn", "2d", 0.5, 0, 0.5], ["C", "4e", 0.2581, 0.1283, 0.4673], ["C", "4e", 0.3299, 0.7002, 0.9554], ["C", "4e", 0.4082, 0.0228, 0.3317], ["N", "4e", 0.1121, 0.2033, 0.4454], ["N", "4e", 0.2263, 0.6838, 0.4273], ["N", "4e", 0.3546, 0.0395, 0.2325]], "relaxed_in": "r²SCAN", "starting_structure": "a measured one from the Crystallography Open Database"}, "values": {"mean_charges_e": {"Cs": 0.91, "K": 0.89, "Mn": 1.44, "C": 0.77, "N": -1.46}, "mean_basin_volumes_Å3": {"Cs": 40.2, "K": 21.0, "Mn": 8.0, "C": 11.9, "N": 24.6}}, "ground_state": {"method": "r²SCAN", "program": "our DFT code", "energy_above_hull_meV_per_atom": 135, "magnetic_order": "ferromagnetic", "kind_of_order_is_decided_in_this_method": false}, "notes_on_the_results": {"notes": ["The basins leave out 7% of the cell, where the density is under 0.001 electrons per bohr³.", "The remaining notes are on the crystal's structure and ground state.", "The magnetic order is undecided, since the lowest states are too close to rank with confidence. The spins lie 7.7 Å or more apart and hardly couple, so they would be paramagnetic at all but the lowest temperatures.", "Without a U, the gap in r²SCAN of a compound with moments on an open d shell can be several times too narrow."]}, "run_times": {"this_property": ["Our DFT code, r²SCAN single point with Bader charges (32 atoms, 72 k-points, spin-polarised): 3.6 min on 16 vCPUs (AMD EPYC)."]}}